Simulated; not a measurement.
{"series": "Al(CH3)Cl2* → Al(CH3)Cl* + Cl*, on the clean faces of conductors", "what_changes": "the face", "about": "These values are gathered from the members' own records, and the series may have further members that aren't given here. A pair of members is compared in the methods that have both. The methods disagree on it if two put it in opposite orders, each by more than any stated margin, and it's otherwise too close to tell if one is within that margin. Signs are counted likewise. A percentage is null where the mean size is within the margin. Agreement between methods doesn't show that they're right.", "quantities": [{"quantity": "the reaction's energy, in eV", "methods_and_checks": ["Plane-wave PAW DFT. rev-vdW-DF2 made the structures and vibrations, from starts that learned potentials proposed, and r²SCAN+rVV10, optB88-vdW and RPBE are single points on those structures. optB88-vdW is close kin to rev-vdW-DF2, so their agreement shows little, and RPBE has no dispersion, so it binds large fragments too weakly. A star marks what is adsorbed. Each fragment is alone in its cell on a clean face, where a film that grows is crowded and rough. Energies are electronic, with no zero-point energy unless they say so. Against 9 binding energies of H, O and small molecules on Ru, Rh and Ir, derived from measurements, the mean absolute error was 0.33 eV (29% of the mean size) in rev-vdW-DF2, 0.49 (43%) in r²SCAN+rVV10, 0.33 (29%) in optB88-vdW and 0.29 (25%) in RPBE. In rev-vdW-DF2, all of them were too strong. RPBE's error is mostly that of NH₃ and two alkanes, which it binds too weakly or not at all. In rev-vdW-DF2, 7 differences between them of over 0.2 eV (0.61 on average) were 25% off, and 100% had the right sign. So rev-vdW-DF2 missed our pass mark (0.2 eV and 25%, with differences under 50% off and 85% right in sign). Trends between faces are barely tested. No measured case had a halogen, a precursor or a large ligand, or was on Mo or a compound. In all 26 whole reactions that were checked against tabulated enthalpies (of metal halides, carbonyls and RuO₄), all four methods put the way from the gaseous precursor to the film too far uphill, by a mean 1.6 to 1.9 eV a molecule (47% to 57% of the mean size). Their spread doesn't show this error, and how it's shared among the steps is unknown."], "members": [{"member": "Al₃Sc(111)", "rev-vdW-DF2": -0.22, "r²SCAN+rVV10": -0.25, "optB88-vdW": -0.2, "RPBE": -0.23}, {"member": "Al₃Ta(110)", "rev-vdW-DF2": 0.47, "r²SCAN+rVV10": 0.54, "optB88-vdW": 0.49, "RPBE": 0.38}, {"member": "Al₃Ti(110)", "rev-vdW-DF2": 0.22, "r²SCAN+rVV10": 0.23, "optB88-vdW": 0.23, "RPBE": 0.14}, {"member": "Co(0001)", "rev-vdW-DF2": -0.03, "r²SCAN+rVV10": -0.09, "optB88-vdW": -0.03, "RPBE": -0.13}, {"member": "CoAl(110)", "rev-vdW-DF2": -0.42, "r²SCAN+rVV10": -0.65, "optB88-vdW": -0.31, "RPBE": -0.3}, {"member": "Cu(111)", "rev-vdW-DF2": 0.21, "optB88-vdW": 0.26, "RPBE": 0.24}, {"member": "D0₂₃-ZrAl₃(110)", "rev-vdW-DF2": 0.0, "r²SCAN+rVV10": 0.01, "optB88-vdW": 0.04, "RPBE": -0.07}, {"member": "IrAl(110)", "rev-vdW-DF2": 0.04, "r²SCAN+rVV10": 0.03, "optB88-vdW": 0.08, "RPBE": 0.03}, {"member": "Mo(111)", "rev-vdW-DF2": -0.13, "r²SCAN+rVV10": -0.17, "optB88-vdW": -0.12, "RPBE": -0.1}, {"member": "Mo(321)", "rev-vdW-DF2": -0.56, "r²SCAN+rVV10": -0.65, "optB88-vdW": -0.53, "RPBE": -0.68}, {"member": "Ni(111)", "rev-vdW-DF2": -0.17, "r²SCAN+rVV10": -0.16, "optB88-vdW": -0.16, "RPBE": -0.2}, {"member": "NiAl(100)", "rev-vdW-DF2": 0.03, "r²SCAN+rVV10": 0.05, "optB88-vdW": 0.05, "RPBE": -0.02}, {"member": "NiAl(110)", "rev-vdW-DF2": 0.27, "r²SCAN+rVV10": 0.16, "optB88-vdW": 0.36, "RPBE": 0.37}, {"member": "Ni₂Al₃(10-11)", "rev-vdW-DF2": 0.18, "r²SCAN+rVV10": 0.21, "optB88-vdW": 0.22, "RPBE": 0.1}, {"member": "Rh(100)", "rev-vdW-DF2": -0.41, "r²SCAN+rVV10": -0.51, "optB88-vdW": -0.32, "RPBE": -0.23}, {"member": "Rh(111)", "rev-vdW-DF2": -0.21, "r²SCAN+rVV10": -0.23, "optB88-vdW": -0.13, "RPBE": -0.1}, {"member": "Rh(211)", "rev-vdW-DF2": -0.39, "r²SCAN+rVV10": -0.35, "optB88-vdW": -0.35, "RPBE": -0.44}, {"member": "RhAl(110)", "rev-vdW-DF2": -0.07, "r²SCAN+rVV10": -0.06, "optB88-vdW": -0.06, "RPBE": -0.1}, {"member": "Ru(0001)", "note": "Al(CH3)Cl2* is 0.22 eV higher in rev-vdW-DF2 in the lowest pose found with no bond past the usual limit.", "rev-vdW-DF2": -0.09, "r²SCAN+rVV10": -0.11, "RPBE": -0.28}, {"member": "RuAl(100)", "rev-vdW-DF2": 0.48, "r²SCAN+rVV10": 0.62, "optB88-vdW": 0.45, "RPBE": 0.32}, {"member": "RuAl(110)", "rev-vdW-DF2": -0.02, "r²SCAN+rVV10": -0.03, "optB88-vdW": 0.05, "RPBE": 0.02}, {"member": "W(110)", "note": "Al(CH3)Cl* is 0.48 eV higher in rev-vdW-DF2 in the lowest pose found with no bond past the usual limit.", "rev-vdW-DF2": -0.5, "r²SCAN+rVV10": -0.63, "optB88-vdW": -0.35, "RPBE": -0.32}, {"member": "γ-TiAl(110)", "rev-vdW-DF2": 0.19, "r²SCAN+rVV10": 0.23, "optB88-vdW": 0.21}, {"member": "η₂-CuAl(001)", "rev-vdW-DF2": 0.22, "r²SCAN+rVV10": 0.39, "optB88-vdW": 0.18, "RPBE": 0.19}, {"member": "θ-CuAl₂(001)", "rev-vdW-DF2": 0.1, "r²SCAN+rVV10": 0.11, "optB88-vdW": 0.06, "RPBE": 0.02}, {"member": "θ-CuAl₂(101)", "rev-vdW-DF2": 0.05, "r²SCAN+rVV10": 0.01, "optB88-vdW": 0.08, "RPBE": -0.01}]}, {"quantity": "the barrier, as the rise from the reactants to the highest of them, the top and the products, in eV", "methods_and_checks": ["Plane-wave PAW DFT. rev-vdW-DF2 made the structures and vibrations, from starts that learned potentials proposed, and r²SCAN+rVV10, optB88-vdW and RPBE are single points on those structures. optB88-vdW is close kin to rev-vdW-DF2, so their agreement shows little, and RPBE has no dispersion, so it binds large fragments too weakly. A star marks what is adsorbed. Each fragment is alone in its cell on a clean face, where a film that grows is crowded and rough. Energies are electronic, with no zero-point energy unless they say so. Against 15 barriers of small molecules on Ru, Rh, Ir and NiAl, derived from measurements (three are those of functionals that match molecular beams, one of them RPBE), the mean absolute error was 0.41 eV (46% of the mean size) in rev-vdW-DF2, 0.50 (55%) in r²SCAN+rVV10, 0.35 (39%) in optB88-vdW and 0.16 (18%) in RPBE. On average rev-vdW-DF2 put the 7 from the gas 0.56 eV (77%) too low, the 5 splittings on the surface 0.29 eV (31%) too low and the 3 recombinations 0.28 eV (22%) too high. In rev-vdW-DF2, 29 differences between them of over 0.2 eV (0.87 on average) were 58% off, and 86% had the right sign. So rev-vdW-DF2 missed our pass mark (0.2 eV and 25%, with differences under 50% off and 85% right in sign). RPBE met it. Trends between faces are barely tested. No measured case had a halogen, a precursor or a large ligand, or was on Mo or a silicide. In all 26 whole reactions that were checked against tabulated enthalpies (of metal halides, carbonyls and RuO₄), all four methods put the way from the gaseous precursor to the film too far uphill, by a mean 1.6 to 1.9 eV a molecule (47% to 57% of the mean size). Their spread doesn't show this error, and how it's shared among the steps is unknown."]}]}